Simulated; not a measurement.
{"formula": "Ba2Pd4Ge3As", "space_group": "P-4m2", "property": "Bader charges", "method": {"name": "r²SCAN, with Bader's analysis of the density", "program": "our DFT code", "known_error": "In our tests on over 100 crystals, our DFT code's and VASP's mean charges of an element differed by 0.01 e in the median, and by about 0.3 e at most, in perchlorates, where our DFT code's match a calculation with all the electrons."}, "notes": ["Sites are numbered by element in the order of the structure's list, and are given only where an element's atoms differ by 0.05 e or more.", "A Bader charge is not an oxidation state: in a salt it's usually smaller, and in an alloy it also counts how the atoms share the space.", "Our own script averages the atoms' charges, and gives any maximum of the density on a bond between two like atoms of a non-metal or metalloid to those atoms.", "Electrons between the atoms, as in an electride, count as an atom's unless the density has a maximum there."], "values": {"mean_charges_e": {"Ba": 1.29, "Pd": -0.55, "Ge": 0.0, "As": -0.38}, "charges_of_unlike_sites_e": {"Ge1": 0.04, "Ge2": -0.02}, "mean_basin_volumes_Å3": {"Ba": 24.4, "Pd": 21.1, "Ge": 19.3, "As": 20.8}}, "structure": {"cell": {"a": 4.568, "c": 10.153}, "sites": [["Ba", "2g", 0, 0.5, 0.256], ["Pd", "1a", 0, 0, 0], ["Pd", "1b", 0.5, 0.5, 0], ["Pd", "2g", 0, 0.5, 0.6214], ["Ge", "1c", 0.5, 0.5, 0.5], ["Ge", "2g", 0, 0.5, 0.8865], ["As", "1d", 0, 0, 0.5]], "relaxed_in": "r²SCAN", "starting_structure": "a calculated one from the Alexandria database"}, "ground_state": {"method": "r²SCAN", "program": "our DFT code", "energy_above_hull_meV_per_atom": 65, "magnetic_order": "none"}, "run_times": {"this_property": ["Our DFT code, r²SCAN single point with Bader charges (10 atoms, 432 k-points): 45 s on 4 vCPUs (AMD EPYC)."]}}